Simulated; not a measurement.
{"formula": "Ba2CrO5", "space_group": "I4mm", "property": "refractive index and optical absorption", "method": {"name": "r²SCAN by independent particles, moved to HSE06's gap, without excitons, local fields, phonons or spin–orbit coupling", "program": "dft", "known_error": "In our tests on 54 crystals with direct gaps over 1.2 eV, it missed the refractive index measured below the gap by 3% on average, while Abbe numbers were about a quarter too high, and absorption near the edge was often only half the measured."}, "notes": ["The chromate ion also absorbs light below this gap, by an excitation within the ion, so the gap is no edge of absorption. The onsets and the Abbe number are then too high, and the index too low.", "The onsets share the error of HSE06's gap. We have no test on chromates, and in our tests on 35 oxides of other early transition metals with wide gaps, HSE06 lay 1.0 eV above the measured edge of absorption on average.", "Coordinates of k are in the reciprocal axes of the conventional cell.", "The remaining notes are on the crystal's structure and ground state.", "The gap in r²SCAN is typically 20 to 30% too narrow, by our tests."], "caution": "The crystal's structure or ground state is in some doubt; see the notes after the results.", "structure": {"cell": {"a": 5.968, "c": 7.472}, "sites": [["Ba", "4b", 0, 0.5, 0], ["Cr", "2a", 0, 0, 0.2236], ["O", "2a", 0, 0, 0.0059], ["O", "8c", 0.2043, 0.2043, 0.2823]], "relaxed_in": "r²SCAN", "starting_structure": "a calculated one from the Alexandria database"}, "values": {"refractive_index_at_long_wavelengths": 2.1, "electronic_permittivity": 4.42, "refractive_index_at_589_nm": 2.22, "refractive_index_at_589_nm_by_polarisation": {"across c": 2.29, "along c": 2.08}, "birefringence_at_long_wavelengths": 0.14, "birefringence_at_589_nm": 0.213, "abbe_number": null, "onset_of_direct_absorption_at_1_per_μm_eV": 2.76, "onset_above_band_gap_eV": 0.22, "onset_of_direct_absorption_at_10_per_μm_eV": 3.44, "direct_absorption_at_589_nm_per_μm": 0, "efficiency_of_an_ideal_solar_cell_0.5_μm_thick_by_direct_absorption_percent": 6.6}, "ground_state": {"method": "r²SCAN", "program": "dft", "energy_above_hull_meV_per_atom": 96, "magnetic_order": "none"}, "notes_on_the_results": {"notes": ["Every transition is moved up by 1.20 eV, which makes the least direct gap 2.65 eV, as in HSE06. The band gap in HSE06 is 2.54 eV, and without phonons nothing is absorbed between the two.", "The transition across r²SCAN's least direct gap, at the zone-boundary point k = (0, 0, 1), is forbidden or nearly so: its Kane energy 2|p|²/m is under 0.01 eV. The first transition at that point whose mean Kane energy is 1 eV or more lies 2.47 eV higher.", "Some polarisation reaches 1 per μm at 2.74 eV, and at 2.91 eV all of them do, a spread of 0.17 eV. By axis, it is first reached at 2.74 eV across c and 2.91 eV along c.", "Up to 10 eV, the mean ε₂, smoothed by 0.1 eV, has 8 peaks, of which the lowest in energy and the most prominent are 0.87 at 3.0 eV, 6.1 at 3.6 eV, 5.0 at 4.9 eV and 4.2 at 6.4 eV.", "The mean index rises by 0.1356 from 656 to 486 nm, for an Abbe number of 9.0, which doesn't count, since the crystal absorbs at or near those wavelengths.", "Sunlight (AM1.5G) offers 5.7 mA/cm² above the band gap of 2.54 eV, of which a film 500 nm thick on a mirror, with no reflection at its front, absorbs 3.2 by direct transitions. With only the radiative loss of a perfect absorber with that gap, a film's efficiency would be 6.6%.", "The remaining notes are on the crystal's structure and ground state.", "Another structure of this formula, one from OQMD in space group C2/m, lies 88 meV per atom below the crystal."]}, "run_times": {"this_property": ["HSE06 single point with band energies (8 atoms, 5×5×5 k-mesh, bands at 4 k-points): 19 s on 16 vCPUs (AMD EPYC).", "r²SCAN single point with independent-particle optics (8 atoms, 5×5×5 k-mesh, 75 bands, k·p interpolation between the k-points): 40 s on 4 vCPUs (Intel Xeon).", "r²SCAN single point with independent-particle optics (8 atoms, 5×5×5 k-mesh, 1 k-point for the optics, 27 empty bands): 18 s on 4 vCPUs (Intel Xeon).", "Together these used 8.9 vCPU-minutes."]}}